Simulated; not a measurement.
{"formula": "HfGa", "space_group": "Cmcm", "property": "Bader charges", "method": {"name": "r²SCAN, with Bader's analysis of the density", "program": "our DFT code", "known_error": "In our tests on over 100 crystals, our DFT code's and VASP's mean charges of an element differed by 0.01 e in the median, and by about 0.3 e at most, in perchlorates, where our DFT code's match a calculation with all the electrons."}, "notes": ["A Bader charge is not an oxidation state: in a salt it's usually smaller, and in an alloy it also counts how the atoms share the space.", "Our own script averages the atoms' charges, and gives any maximum of the density on a bond between two like atoms of a non-metal or metalloid to those atoms.", "Electrons between the atoms, as in an electride, count as an atom's unless the density has a maximum there.", "The values leave out spin–orbit coupling."], "values": {"mean_charges_e": {"Hf": 1.37, "Ga": -1.37}, "mean_basin_volumes_Å3": {"Hf": 16.1, "Ga": 20.9}}, "structure": {"cell": {"a": 3.893, "b": 10.055, "c": 3.773}, "sites": [["Hf", "4c", 0, 0.1432, 0.25], ["Ga", "4c", 0, 0.4183, 0.25]], "relaxed_in": "r²SCAN", "starting_structure": "a calculated one from the Alexandria database"}, "ground_state": {"method": "r²SCAN", "program": "our DFT code", "energy_above_hull_meV_per_atom": 0, "magnetic_order": "none"}, "run_times": {"this_property": ["Our DFT code, r²SCAN single point with Bader charges (4 atoms, 2,880 k-points): 42 s on 4 vCPUs (AMD EPYC)."]}}